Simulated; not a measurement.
{"material": "4 layers of WS₂, stacked as AbA BcB CbC BaB", "series": ["4 layers of WS₂: the stacking changes"], "method": "Plane-wave PAW DFT in VASP, with static nuclei and a dipole correction, for a free-standing stack. It's relaxed in r²SCAN+rVV10 at 380 eV and 12×12 k-points, and again in each of rev-vdW-DF2, optB86b-vdW and LDA, on that method's own lattice. The lattice is the lone layer's. HSE06-D3(BJ) gives single points on the r²SCAN+rVV10 structures, at 350 eV and 6×6 k-points. Levels are generalised Kohn–Sham ones, on the mesh and the lines of symmetry, or for HSE06 on its mesh and at the main method's edges and valleys. Spin–orbit coupling is left out unless it's named, and starts with spin were tried in r²SCAN+rVV10. Each layer's type of structure is assumed, and it may never have been made in that form. The stacking is chosen, and keeps its threefold symmetry. It needn't be the lowest. The FFT grids are set by hand, so that compared runs share them, and VASP warns wherever one is under its accurate size.", "definitions": "A stacking's letters are its planes' sites from the bottom, with capitals for the anions and a space between layers. Two layers are parallel if the sites run the same way from the first plane of each to its second. The binding energy is against the layers alone on the same lattice, per area of one interface, and a spacing is between the facing planes of atoms. The potential's step is the electrostatic potential in the vacuum above less that below, and so is positive where the dipole points up. An electron's vacuum level is that much higher below than above. The polarisation is the dipole per area, which is ε₀ times the step. The moved electrons are those that cross the middle of a gap as the layers are put together.", "known_errors": ["Against measurements, r²SCAN+rVV10's mean absolute error, as a share of their mean, is 16% for the steps of BN's and four dichalcogenides' parallel stacks of 2 to 6 layers (chiefly Wang et al., arXiv:2108.07659, and Cao et al., arXiv:2407.20303; 14 values, mostly too low; 18% in changes between like cases, with 13 of 16 the right way; mark met); 0.3% for hexagonal layers' lattice constants, against their bulk crystals' (11 values, mostly too high; 2.2% in changes between like cases, with 53 of 53 the right way; mark met); 1.6% for the distances between layers' middles, against their bulk crystals' (13 values, mostly too high; 3.4% in changes between like cases, with 67 of 67 the right way; mark met). The marks are our own, and were set beforehand.", "r²SCAN+rVV10's steps are 10% off measured ones in bilayers and 20% in thicker stacks, for BN and dichalcogenides. It puts MoS₂'s above those of WS₂, MoSe₂ and WSe₂, where the one study of all four puts it lowest.", "The LDA has no long-range dispersion. Its binding energies in an early sample of bilayers differ from r²SCAN+rVV10's by 34% (144 cases, mostly below, and 50% at worst).", "Band edges and gaps weren't checked against measurements. These methods' gaps, HSE06's included, are usually under a free layer's quasiparticle gap."], "layers": [{"layer": "WS₂", "structure": "trigonal prismatic (H)", "r²SCAN+rVV10": {"own_lattice_constant_A": 3.173, "strain_percent": 0.0, "size_of_its_own_step_V": 0.0}}], "each_layer_against_the_one_below": ["parallel", "antiparallel", "parallel"], "lattice_constant_A": {"r²SCAN+rVV10": 3.173, "rev-vdW-DF2": 3.17, "optB86b-vdW": 3.168, "LDA": 3.131}, "binding_energy_meV_per_A2": {"r²SCAN+rVV10": 22.34, "LDA": 12.29}, "spacings_from_the_bottom_A": {"r²SCAN+rVV10": [3.129, 3.129, 3.129], "rev-vdW-DF2": [3.051, 3.055, 3.052], "optB86b-vdW": [3.066, 3.072, 3.067], "LDA": [2.937, 2.946, 2.939]}, "potential's_step_mV": {"r²SCAN+rVV10": -108.1, "rev-vdW-DF2": -122.2, "optB86b-vdW": -115.2, "LDA": -159.3, "HSE06-D3(BJ)": -96.9}, "methods_agree_on_its_sign": "yes", "polarisation_pC_per_m": {"r²SCAN+rVV10": -0.957, "rev-vdW-DF2": -1.082, "optB86b-vdW": -1.02, "LDA": -1.41, "HSE06-D3(BJ)": -0.858}, "rise_of_the_mean_potential_at_the_atoms_from_each_layer_to_the_next_mV": {"r²SCAN+rVV10": [-46.8, -0.3, -60.3], "rev-vdW-DF2": [-52.3, -0.6, -68.3], "rev-vdW-DF2 with spin–orbit coupling": [-51.8, -0.7, -67.7], "optB86b-vdW": [-49.8, -0.6, -63.8], "LDA": [-66.7, -0.9, -90.2], "HSE06": [-42.2, -0.3, -54.0]}, "electrons_moved_up_across_each_gap_1e12_per_cm2": {"r²SCAN+rVV10": [1.61, -0.06, 1.7]}, "gap_eV": {"r²SCAN+rVV10": 1.293, "rev-vdW-DF2": 1.115, "rev-vdW-DF2 with spin–orbit coupling": 1.029, "optB86b-vdW": 1.146, "LDA": 0.993, "HSE06": 1.708}, "valence_and_conduction_edges_against_the_vacuum_above_eV": {"r²SCAN+rVV10": [-5.405, -4.112], "rev-vdW-DF2": [-5.446, -4.331], "rev-vdW-DF2 with spin–orbit coupling": [-5.44, -4.411], "optB86b-vdW": [-5.412, -4.266], "LDA": [-5.385, -4.391], "HSE06": [-5.607, -3.898]}, "their_places": {"r²SCAN+rVV10": ["Γ, with 8%, 35%, 42% and 15% on the layers from the bottom", "0.53 of the way from Γ to K, with 19%, 38%, 34% and 8% on the layers from the bottom"], "rev-vdW-DF2 with spin–orbit coupling": ["Γ, with 7%, 35%, 43% and 15% on the layers from the bottom", "0.53 of the way from Γ to K, with 41%, 45%, 12% and 2% on the layers from the bottom"], "HSE06": ["Γ, with 8%, 36%, 42% and 14% on the layers from the bottom", "K, with 100%, 0%, 0% and 0% on the layers from the bottom"]}, "r²SCAN+rVV10_structure": {"cell_A": [[2.7482, -1.5867, 0.0], [2.7482, 1.5867, 0.0], [0.0, 0.0, 37.0]], "fractional_positions": {"S": "0.0000 0.0000 0.2040; 0.0000 0.0000 0.2886; 0.3333 0.3333 0.3731; 0.3333 0.3333 0.4577; 0.6667 0.6667 0.5423; 0.6667 0.6667 0.6269; 0.3333 0.3333 0.7114; 0.3333 0.3333 0.7960", "W": "0.3333 0.3333 0.2463; 0.6667 0.6667 0.4154; 0.3333 0.3333 0.5846; 0.0000 0.0000 0.7537"}}, "run_times": ["r²SCAN+rVV10 relaxation in VASP, 3 runs (3 atoms): 62 to 145 s each on 8 vCPUs (AMD EPYC).", "r²SCAN+rVV10 relaxation in VASP (12 atoms): 633 s on 16 vCPUs (AMD EPYC).", "r²SCAN+rVV10 single point and bands in VASP (12 atoms): 231 s on 32 vCPUs (AMD EPYC).", "rev-vdW-DF2 relaxation in VASP, 3 runs (3 to 12 atoms): 58 to 200 s each on 8 vCPUs (AMD EPYC, Intel Xeon).", "rev-vdW-DF2 single point and bands in VASP (12 atoms): 158 s on 16 vCPUs (AMD EPYC).", "rev-vdW-DF2 single point and bands with spin–orbit coupling in VASP (12 atoms): 624 s on 32 vCPUs (AMD EPYC).", "optB86b-vdW relaxation in VASP, 3 runs (3 to 12 atoms): 50 to 373 s each on 8 vCPUs (AMD EPYC).", "optB86b-vdW single point and bands in VASP (12 atoms): 156 s on 16 vCPUs (Intel Xeon).", "LDA relaxation in VASP, 3 runs (3 to 12 atoms): 27 to 423 s each on 8 vCPUs (AMD EPYC).", "LDA single point and bands in VASP (12 atoms): 182 s on 16 vCPUs (AMD EPYC).", "r²SCAN+rVV10 single points with spin in VASP (12 atoms): 779 s on 16 vCPUs (AMD EPYC).", "r²SCAN+rVV10 single points of the layers, together and alone, in VASP (12 atoms): 343 s on 16 vCPUs (Intel Xeon).", "HSE06-D3(BJ) single point in VASP (12 atoms): 1,381 s on 32 vCPUs (Intel Xeon)."]}